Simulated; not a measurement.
{"formula": "SrNi2In9", "space_group": "P6/mmm", "property": "relaxed structure and formation energy", "method": {"name": "r²SCAN", "program": "dft", "known_error": "On alloys and other crystals with few anions or none in our tests, it missed measured formation enthalpies by 0.05 eV per atom and volumes by 1.5% on average. Its competing phases and elements may have used any of our builds. Put on one zero, their energies agreed within 0.13 meV per atom in nine of ten, but about one magnetic run in fifty ended in another state."}, "notes": ["A learned potential took the relaxation's first steps, and DFT finished it. No distortion of lower symmetry was looked for, except any that an order of spins or orbitals brings, so the crystal may be unstable against one.", "The hull is built from a list of measured and predicted phases of these elements, in the same method. Most of those were relaxed by a learned potential and then loosely by DFT, which in a few left the potential's cell as it was.", "In our tests the cohesive energies of 22 transition metals missed by 0.4 eV per atom on average, and a compound carries its elements' errors in proportion.", "The states at the Fermi level are averaged over about 0.1 eV.", "A label such as In1 counts that element's sites, in the structure's order.", "The formation energy is relative to fcc Sr (ferromagnetic in r²SCAN, unlike the real metal; the moments lower that metal by about 8 meV per Sr atom), ferromagnetic fcc Ni and tetragonal In.", "Our list of phases has no other structure of this formula, so none was compared."], "values": {"formation_energy_eV_per_atom": -0.226, "energy_above_hull_meV_per_atom": 46, "cohesive_energy_eV_per_atom": 2.95, "band_gap_eV": 0.0, "states_at_fermi_level_per_eV_per_atom": 0.41, "unenhanced_sommerfeld_coefficient_mJ_per_K2_per_mol_of_atoms": 0.95, "density_g_per_cm3": 7.24, "volume_Å3_per_atom": 23.66, "magnetic_order": "none", "dimensions_of_bonding": 3, "is_polar": false, "nearest_neighbours_Å": {"Ni–In": 2.52, "Sr–In": 3.8}, "neighbours": {"Sr": "12 In at 3.80 Å and 2 Sr at 4.29 Å", "Ni": "9 In (3 at 2.52 and 6 at 2.87 Å) [tricapped trigonal prism]", "In1": "2 Ni at 2.52 Å (180° apart) and 8 In at 3.13 Å", "In2": "2 Ni at 2.87 Å, 8 In (4 at 3.13, 2 at 3.14 and 2 at 3.30 Å) and 2 Sr at 3.80 Å"}, "lowest_mixture_of_other_formulas": [{"formula": "Ni3In7", "space_group": "Im-3m", "share_of_atoms": 0.556, "formation_energy_eV_per_atom": -0.183, "structure_is_from": "the Materials Project"}, {"formula": "SrIn4", "space_group": "I4/mmm", "share_of_atoms": 0.347, "formation_energy_eV_per_atom": -0.407, "structure_is_from": "the Materials Project"}, {"formula": "SrIn6", "space_group": "P4/nbm", "share_of_atoms": 0.097, "formation_energy_eV_per_atom": -0.297, "structure_is_from": "Alexandria"}], "energy_above_that_mixture_meV_per_atom": 46}, "structure": {"cell": {"a": 8.739, "c": 4.293}, "sites": [["Sr", "1a", 0, 0, 0], ["Ni", "2c", "1/3", "2/3", 0], ["In", "3f", 0.5, 0, 0], ["In", "6m", 0.2074, 0.4148, 0.5]], "relaxed_in": "r²SCAN", "before_relaxation": {"source": "a calculated one from the Alexandria database", "space_group": "P6/mmm", "cell": {"a": 8.865, "c": 4.343}, "sites": [["Sr", "1a", 0, 0, 0], ["Ni", "2c", "1/3", "2/3", 0], ["In", "3f", 0.5, 0, 0], ["In", "6m", 0.2074, 0.4148, 0.5]]}}, "notes_on_the_results": {"notes": ["No lower state came from starting with parallel or opposed spins."]}, "run_times": {"relaxation_and_ground_state": ["The learned potential PET-OMat, first guess at the structure, which DFT may not use (12 atoms): 9 s on 4 vCPUs (Intel Xeon).", "r²SCAN single point, 7 runs (12 atoms): from 10 s (128 k-points, light settings) to 25 s (128 k-points, spin-polarised, light settings) on 4 vCPUs (AMD EPYC), summing to 2.2 min.", "r²SCAN single point, 3 runs (24 atoms, spin-polarised, light settings): from 8 s to 14 s (both of those: 4×4×4 k-mesh) on 16 vCPUs (AMD EPYC), summing to 33 s.", "r²SCAN relaxation, 2 runs (12 atoms): 8 s (225 k-points, 5 steps) and 16 s (432 k-points, 4 steps) on 16 vCPUs (AMD EPYC).", "r²SCAN single point with band energies (12 atoms, 225 k-points, bands at 98 k-points): 12 s on 16 vCPUs (AMD EPYC).", "Together these used 28 vCPU-minutes."]}}